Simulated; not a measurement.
{"formula": "RbLiB2Br8", "space_group": "R-3", "property": "electric field gradients and quadrupole couplings", "method": {"name": "r²SCAN+rVV10", "program": "dft", "known_error": "In our tests on 74 crystals, 83 quadrupole couplings of various elements lay typically 10% from the measured ones, and within 25% four times in five, though small ones can be far off."}, "notes": ["The gradients are for atoms at rest. Vzz is the tensor's principal value of largest size. A coupling is the size of eQVzz/h, for the isotope's tabulated quadrupole moment Q (Stone, IAEA, INDC(NDS)-0833, 2021). A site's number counts its element's sites in the structure's order.", "The remaining notes are on the crystal's structure and ground state.", "The gap of a halide in r²SCAN+rVV10 is typically 25 to 35% too narrow, by our tests."], "values": {"sites": {"Rb": {"Vzz_1e21_V_per_m2": 0.46, "asymmetry": 0.0, "isotope": "87Rb", "quadrupole_coupling_size_MHz": 1.48, "highest_NQR_line_MHz": 0.738}, "Li": {"Vzz_1e21_V_per_m2": -0.008, "asymmetry": 0.0, "isotope": "7Li", "quadrupole_coupling_size_MHz": 0.0075, "highest_NQR_line_MHz": 0.0038}, "B": {"Vzz_1e21_V_per_m2": -0.141, "asymmetry": 0.0, "isotope": "11B", "quadrupole_coupling_size_MHz": 0.138, "highest_NQR_line_MHz": 0.069}, "Br1": {"Vzz_1e21_V_per_m2": 48.2, "asymmetry": 0.0, "Vzz_axis": "along c (towards a neighbouring B)", "isotope": "79Br", "quadrupole_coupling_size_MHz": 360, "highest_NQR_line_MHz": 180}, "Br2": {"Vzz_1e21_V_per_m2": 47.3, "asymmetry": 0.21, "Vzz_axis": "towards a neighbouring B", "isotope": "79Br", "quadrupole_coupling_size_MHz": 353, "highest_NQR_line_MHz": 178}}}, "structure": {"cell": {"a": 6.324, "c": 27.557}, "sites": [["Rb", "3a", 0, 0, 0], ["Li", "3b", 0, 0, 0.5], ["B", "6c", 0, 0, 0.2499], ["Br", "6c", 0, 0, 0.323], ["Br", "18f", 0.0057, 0.3073, 0.7736]], "relaxed_in": "r²SCAN+rVV10", "starting_structure": "a calculated one from the Alexandria database"}, "ground_state": {"method": "r²SCAN+rVV10", "program": "dft", "energy_above_hull_meV_per_atom": 10, "magnetic_order": "none"}, "notes_on_the_results": {"notes": ["By Löwdin's projections, Br1's p orbital along the axis of Vzz holds 1.40 electrons, and the two across it 1.92 each on average; Br2's p orbital along the axis of Vzz holds 1.42 electrons, and the two across it 1.92 each on average. These counts move charge from anions to cations, so they compare only between sites with like neighbours, and to about 0.03 electron. In our tests such counts followed large changes of a gradient, but not always those of about 10%."]}, "run_times": {"this_property": ["r²SCAN+rVV10 single point with electric field gradients (12 atoms, 196 k-points): 6 s on 16 vCPUs (Intel Xeon).", "r²SCAN+rVV10 single point (12 atoms, 196 k-points): 16 s on 16 vCPUs (Intel Xeon).", "Together these used 5.9 vCPU-minutes."]}}